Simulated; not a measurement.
{"formula": "SrLaAgSe2S", "space_group": "Cmcm", "property": "Seebeck coefficient against doping and temperature", "of": {"carriers": "electrons"}, "method": {"name": "Boltzmann equation at a constant relaxation time, on r²SCAN's bands with spin–orbit coupling and without rVV10", "program": "The DFT code and BoltzTraP2 26.3.1", "known_error": "In our only tests with gaps over 1 eV in r²SCAN, on three oxides and TiCoSb, whose gaps reach 2.2 eV, it fell short of all 14 measured coefficients, typically by a third. Our checks add no k-points between the lines that a note describes, so a value can occasionally be off by several times what they show, above all where many bands cross near an edge, as in a supercell."}, "notes": ["Each mass is that of one parabolic band with as many electrons and the same conductivity or Seebeck coefficient.", "The values without an axis are for grains of all orientations side by side.", "While one sign of carrier conducts, the coefficient depends on how the relaxation time changes with energy, and not on its length. The second set of values has scattering in proportion to the density of states, which in doped crystals missed measurements by more, nearly always falling short, and sometimes had the wrong sign.", "The highest power factor is sought among the dopings of 10¹⁷ to 10²¹ per cm³ that give the coefficient the carriers' own sign, and leave the Fermi level within 0.5 eV of the gap.", "Doping only moves the Fermi level in the static crystal's bands, which is crude at 10²¹ per cm³. Phonon drag and polarons are left out, and whether the crystal can be so doped or so heated isn't calculated.", "The remaining notes are on the crystal's structure and ground state.", "r²SCAN+rVV10 puts Cu's and Ag's filled d levels too high, so such a compound's gap is typically 0.6 to 1.1 eV too narrow, and can close."], "structure": {"cell": {"a": 4.251, "b": 13.63, "c": 10.77}, "sites": [["Ag", "4c", 0, 0.4772, 0.25], ["Sr", "4c", 0, 0.7426, 0.25], ["La", "4a", 0, 0, 0], ["Se", "8f", 0, 0.352, 0.065], ["S", "4c", 0, 0.0852, 0.25]], "relaxed_in": "r²SCAN+rVV10", "starting_structure": "a calculated one from the Open Quantum Materials Database"}, "values": {"net_doping_per_cm3": [1e+18, 1e+19, 1e+20, 1e+21], "seebeck_coefficient_microvolt_per_K": {"300 K": [-474, -279, -111, -30], "600 K": [-568, -371, -186, -57], "900 K": [-624, -426, -235, -80]}, "seebeck_coefficient_with_scattering_by_density_of_states_microvolt_per_K": {"300 K": [-426, -233, -75, -8], "600 K": [-514, -318, -136, -22], "900 K": [-566, -369, -179, -38]}, "seebeck_coefficient_by_axis_microvolt_per_K": {"a": {"300 K": [-476, -282, -114, -33], "600 K": [-573, -376, -191, -64], "900 K": [-632, -434, -243, -89]}, "b": {"300 K": [-475, -280, -112, -23], "600 K": [-568, -370, -184, -44], "900 K": [-619, -421, -228, -63]}, "c": {"300 K": [-465, -270, -102, null], "600 K": [-555, -358, -173, -54], "900 K": [-611, -413, -223, -75]}}, "conductivity_over_relaxation_time_1e18_per_ohm_m_s": {"300 K": [0.034, 0.34, 3.3, 28], "600 K": [0.033, 0.33, 3.2, 28], "900 K": [0.032, 0.32, 3.1, 26]}, "conductivity_over_relaxation_time_by_axis_1e18_per_ohm_m_s": {"a": {"300 K": [0.051, 0.51, 5.1, 48], "600 K": [0.05, 0.5, 5.0, 47], "900 K": [0.05, 0.5, 4.9, 46]}, "b": {"300 K": [0.031, 0.31, 3.0, 24], "600 K": [0.03, 0.3, 2.9, 22], "900 K": [0.028, 0.28, 2.7, 21]}, "c": {"300 K": [0.022, 0.21, 1.9, null], "600 K": [0.019, 0.19, 1.8, 13], "900 K": [0.017, 0.17, 1.6, 12]}}, "undoped_seebeck_coefficient_microvolt_per_K": {"900 K": -322}, "undoped_seebeck_coefficient_with_scattering_by_density_of_states_microvolt_per_K": {"900 K": -819}, "undoped_seebeck_coefficient_by_axis_microvolt_per_K": {"a": {"900 K": -435}, "b": {"900 K": -88}, "c": {"900 K": -472}}, "undoped_conductivity_over_relaxation_time_1e18_per_ohm_m_s": {"900 K": 4.1e-05}, "undoped_conductivity_over_relaxation_time_by_axis_1e18_per_ohm_m_s": {"a": {"900 K": 6e-05}, "b": {"900 K": 4.2e-05}, "c": {"900 K": 2e-05}}, "undoped_carriers_of_each_sign_per_cm3": {"900 K": 840000000000000.0}, "fermi_level_above_the_conduction_band_bottom_eV": {"300 K": [-0.08, -0.01, 0.08, 0.36], "600 K": [-0.21, -0.09, 0.06, 0.35], "900 K": [-0.37, -0.19, 0.01, 0.34]}, "conductivity_mass_in_electron_masses": {"300 K": [0.82, 0.82, 0.84, 0.99], "600 K": [0.85, 0.85, 0.87, 1.0], "900 K": [0.89, 0.89, 0.91, 1.1]}, "seebeck_mass_in_electron_masses": {"300 K": [0.86, 0.86, 0.88, 0.98], "600 K": [0.89, 0.89, 0.91, 0.96], "900 K": [0.92, 0.92, 0.93, 0.93]}, "highest_power_factor_over_relaxation_time_1e10_W_per_m_K2_s": {"300 K": 4.2, "600 K": 12, "900 K": 21}, "doping_at_that_power_factor_per_cm3": {"300 K": 8e+19, "600 K": 2e+20, "900 K": 4e+20}, "seebeck_coefficient_at_that_power_factor_microvolt_per_K": {"300 K": -127, "600 K": -126, "900 K": -142}, "gap_of_these_bands_eV": 1.92}, "ground_state": {"method": "r²SCAN+rVV10", "program": "dft", "energy_above_hull_meV_per_atom": 26, "magnetic_order": "none"}, "notes_on_the_results": {"notes": ["The bands have a gap of 1.92 eV, against a gap of 1.95 eV without spin–orbit coupling. r²SCAN puts empty f bands too low and filled ones too high, so these results would be unreliable if the narrow f bands of La lay near a band edge, which this calculation doesn't tell.", "Within 0.3 eV of their bottom, the conduction bands have minima at the zone-boundary point k = (0, 1, 0) (one valley). Here k is in the reciprocal axes of the conventional cell. Valleys with a barrier of under 15 meV between them count as one. Where two bands cross, the interpolation can make the crossing look like a valley.", "The sums count the calculated bands' states within 1.2 eV of the band edges, with BoltzTraP2's limit on the Fermi function's argument (fd._FD_XMAX) set to 60. For the second set, our script finds the mean squared velocity at each energy in bins of 0.005 meV, on up to eight randomly shifted k-meshes.", "BoltzTraP2 interpolated the bands from 365 k-points that symmetry leaves distinct, and misses further points near the edges by about 1 meV. The crystal's lattice planes lie up to 10.8 Å apart, so each k-point near a band edge was put on a line of 12 across the zone, at right angles to those planes. As a check, the sums were repeated with lines of half as many, and with a Fourier series that is smoother from one line to the next, each time with other random shifts. That changes the given tables of Seebeck coefficients and conductivities by 5% or less, with a coefficient's size taken as at least 86 μV/K and at most 500. Any that it changes by over 5%, or doesn't give, is null, as is an axis's coefficient wherever its conductivity is. So is any mass or power factor that rests on one, or itself changes by over 10%, or whose best doping isn't settled.", "The undoped values hang on the gap, and the coefficient above all on the assumption that electrons and holes have the same relaxation time. At 900 K they hold only for a perfect crystal, since a real one's defects can outnumber so few carriers. At 300 and 600 K so few carriers cross the gap that they aren't given."]}, "run_times": {"this_property": ["r²SCAN single point, 2 runs (12 atoms): 12 s (48 k-points) and 20 s (144 k-points) on 4 vCPUs (AMD EPYC).", "r²SCAN single point with band energies, 2 runs (12 atoms, 48 k-points): 16 s (bands at 16 k-points) and 19 s (bands at 52 k-points) on 4 vCPUs (AMD EPYC).", "r²SCAN+SOC single point with band energies, 3 runs (12 atoms, 48 k-points): from 14 s (bands at 40 k-points) to 47 s (bands at 109 k-points) on 16 vCPUs, summing to 88 s.", "r²SCAN+SOC single point with band energies (12 atoms, 48 k-points, bands at 224 k-points): 1.8 min on 16 vCPUs (Intel Xeon).", "BoltzTraP2, band interpolation and Boltzmann transport, 3 runs (12 atoms, 12 bands): from 15 s to 20 s (both of those: 365 irreducible k-points) on 4 vCPUs (AMD EPYC), summing to 53 s.", "BoltzTraP2, band interpolation and search for valleys (12 atoms, 12 bands, 147 irreducible k-points): 2 s on 4 vCPUs (Intel Xeon).", "Together these used 60 vCPU-minutes."]}}